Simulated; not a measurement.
{"material": "amorphous SiO₂/largely crystalline HfO₂ with an oxide layer of 75% Nd and 25% Dy", "family": "dipole layers between amorphous silica and largely crystalline hafnia", "design": {"dopant": "Dy", "codopant": "Nd", "share": 75}, "added_cations_1e14_per_cm2": {"Dy": 1.81, "Nd": 5.44}, "method": "Learned potentials made this structure. NEP89 quenched the two films, and PET-MAD relaxed them, and then, with every mass set to 25 u, melted the middle of the stack at 5000 K, held it at 3200 K for 4.5 ps, cooled it to 1400 K in 9 ps and then to 100 K, and relaxed it. r²SCAN in our DFT code at 500 eV (PAW, Γ point, dipole correction) then relaxed it for up to 12 steps, towards 0.12 eV/Å. Atoms tagged 0 stayed where the potentials put them, and those tagged 2 moved as one body. The undoped stacks' and crystalline oxides' values were calculated beforehand in our DFT code, with the same PAW files. A threshold shift is the vacuum step of a blank, which is the same stack with a layer of HfO₂, less this stack's. The learned potential is poor for open 4f shells, so it melted Y in place of Dy, and only the DFT relaxation tells the two apart. There Dy is trivalent, with its 4f electrons held in the core, so their levels are left out of the gap. The learned potential is poor for open 4f shells, so it melted La in place of Nd, and only the DFT relaxation tells the two apart. There Nd is trivalent, with its 4f electrons held in the core, so their levels are left out of the gap.", "check_against_measurements": "This method missed its check: for six elements, differences between mean shifts were 0.32 V off, where 0.25 was allowed and predicting no change gives 0.44. That supports a large change's direction, and not its size. The other quantities are unchecked. Measured with Dy alone, in other stacks: about −0.25 V from a 1 nm cap, of which an unknown share reached the interface (Van Elshocht et al., Journal of Vacuum Science and Technology B 27, 209, 2009). No measured shift was compared for Nd.", "limits": "There is no silicon channel, gate metal or fixed charge, and the layer was put at the interface by hand. The potentials have no explicit long-range electrostatics. PET-MAD's energies favour large dipoles more than r²SCAN's do, so it probably exaggerates differences between layers. The slab's free faces can set its gap. The melt's height is fixed by an assumed volume for each oxide, which the added thickness mostly repeats.", "note": "This is one small glass. Its step scatters from glass to glass by 0.6 to 1.2 V, depending on the layer, so only the mean of many is a prediction. A state's shares are as our DFT code divides it among the atoms, and another division would give other shares.", "caution": "Some of these results are doubtful; see the notes after them.", "zero_of_the_shifts": "The blank only adds HfO₂ to HfO₂, which should shift nothing, yet its vacuum step lies 0.26 ± 0.05 V from that of the stack with no layer, for an unknown cause. So the zero of these shifts is unsure by about that much, and those from the blank were mostly more negative than the measured ones.", "threshold_shift_of_all_cells_V": {"mean": -0.584, "standard_error": 0.072, "cells": 128, "mean_from_the_stack_with_no_layer": -0.319}, "r2SCAN": {"vacuum_step_hafnia_less_silica_eV": -2.018, "slab_gap_eV": 4.0, "highest_filled_state_shares": {"Si": 0.03, "O": 0.95, "Hf": 0.01, "Nd": 0.0, "Dy": 0.01}, "lowest_empty_state_shares": {"Si": 0.0, "O": 0.39, "Hf": 0.6, "Nd": 0.0, "Dy": 0.0}, "threshold_shift_V": 0.614, "largest_force_left_eV_per_angstrom": 0.074, "dopants": {"Dy": {"effective_coordination_number": 5.3, "oxygen_bond_angstrom": 2.259, "share_of_its_oxygens_on_Si": 0.55, "share_of_its_oxygens_on_Hf": 0.45}, "Nd": {"effective_coordination_number": 5.28, "oxygen_bond_angstrom": 2.394, "share_of_its_oxygens_on_Si": 0.68, "share_of_its_oxygens_on_Hf": 0.46}}, "Si_O_Si_bridges": 36, "oxygens_on_one_Si": 24, "O_O_bonds": 0}, "structure_from_the_learned_potentials": {"cell_angstrom": [10.5, 10.5, 29.0], "elements": "Si O Si O O Si Si O Si O O O O Si O Si O O O O Si O Si O O Si Si Si O O O O Si O O Si O O O Si O O O Si O Si O O O O O O O Si Si O O O O O O O Si Si Si O Si O O Si O O O Hf O O O Hf Hf O Hf O O O O O O O O O O Hf O O O Hf O O O Hf O O O O O Hf O O O Hf O Hf O Hf Hf O Hf O O O O O Hf Hf O Hf Hf O O O Hf O Hf Hf O O Hf O O O Hf O Hf Hf O O Nd Nd O O O O O Nd Nd Nd Dy O O Dy Nd O O O", "tags": "00001100011011111111101000011110101011010100110101001100111000000000110012211121221212212221111111212211222122122122121112221111221221122122211111111111111111111111", "positions_angstrom": [[4.75, 7.036, 8.548], [2.42, 5.132, 5.802], [0.911, 1.338, 6.067], [9.968, 1.146, 5.298], [9.849, 0.588, 9.729], [7.248, 5.572, 9.257], [4.015, 5.354, 6.18], [6.361, 6.863, 8.758], [9.177, 10.267, 5.731], [10.06, 8.255, 9.556], [3.172, 10.125, 11.383], [8.077, 5.046, 7.9], [7.606, 4.463, 15.801], [4.38, 0.606, 10.923], [5.274, 2.865, 15.426], [2.618, 7.964, 14.937], [3.184, 4.421, 9.962], [2.198, 6.517, 14.3], [4.492, 0.816, 9.308], [2.0, 8.858, 9.434], [1.724, 4.711, 9.334], [4.184, 5.686, 7.788], [1.951, 9.082, 11.051], [8.884, 2.545, 8.012], [4.571, 6.675, 5.391], [6.017, 2.934, 6.154], [1.333, 4.062, 6.395], [7.215, 0.386, 11.202], [2.161, 7.699, 11.836], [10.457, 2.183, 14.928], [9.599, 6.864, 12.613], [9.097, 10.41, 7.371], [8.09, 6.467, 12.174], [2.568, 8.235, 5.411], [8.118, 7.083, 15.461], [8.727, 3.839, 7.039], [0.513, 9.707, 11.5], [7.002, 1.14, 9.734], [7.56, 3.459, 5.95], [0.521, 3.643, 15.304], [10.188, 4.301, 6.402], [8.592, 0.654, 16.211], [1.618, 2.688, 5.561], [0.97, 7.788, 8.763], [1.436, 6.28, 8.916], [9.778, 9.616, 10.439], [4.386, 8.223, 7.487], [6.928, 7.546, 12.392], [6.209, 0.022, 7.406], [5.694, 10.226, 11.439], [0.701, 8.116, 7.229], [10.209, 9.089, 5.21], [0.734, 4.502, 10.581], [7.269, 5.808, 14.882], [6.171, 10.5, 5.776], [0.667, 1.459, 7.666], [8.134, 5.949, 10.6], [5.876, 0.373, 15.426], [4.196, 7.247, 10.014], [5.818, 1.536, 5.315], [7.659, 10.104, 5.201], [1.819, 3.884, 7.917], [4.148, 8.184, 5.865], [5.887, 1.155, 8.516], [1.2, 8.951, 5.925], [4.926, 4.071, 5.762], [9.696, 1.158, 8.257], [5.078, 9.391, 5.275], [0.262, 4.726, 14.126], [5.078, 1.504, 16.292], [1.77, 10.483, 5.936], [5.759, 2.565, 7.725], [1.569, 7.742, 20.096], [4.33, 2.436, 23.375], [0.33, 9.439, 21.787], [4.017, 5.688, 18.38], [10.225, 4.289, 16.616], [5.426, 9.408, 19.672], [6.996, 7.685, 22.272], [3.322, 7.557, 16.385], [4.332, 5.934, 23.374], [3.187, 0.686, 23.797], [9.478, 0.673, 19.673], [5.629, 7.684, 23.744], [1.454, 6.212, 18.01], [0.332, 5.938, 21.786], [5.58, 9.438, 21.788], [8.62, 2.553, 18.235], [0.377, 4.185, 23.741], [8.106, 2.435, 21.983], [8.108, 5.936, 21.981], [4.702, 3.962, 10.966], [9.389, 9.354, 17.964], [3.849, 8.711, 14.208], [4.402, 5.117, 12.52], [5.548, 5.976, 19.626], [3.539, 1.128, 16.655], [1.495, 0.667, 20.188], [8.436, 4.186, 23.794], [0.212, 6.04, 19.637], [5.577, 2.437, 21.788], [3.188, 7.686, 23.796], [7.558, 1.344, 12.448], [9.518, 7.748, 20.012], [0.327, 2.434, 21.784], [9.582, 2.434, 23.371], [3.186, 4.186, 23.799], [6.03, 1.62, 17.71], [5.628, 4.185, 23.744], [9.584, 9.435, 23.375], [6.815, 0.64, 20.041], [9.581, 5.934, 23.372], [0.38, 0.687, 23.744], [8.458, 4.516, 17.71], [1.745, 4.186, 22.271], [2.858, 9.437, 21.984], [2.873, 0.725, 18.587], [5.58, 5.935, 21.787], [9.454, 6.36, 17.854], [6.972, 6.028, 18.169], [1.394, 4.204, 20.031], [8.438, 0.688, 23.799], [4.332, 9.436, 23.373], [6.995, 0.686, 22.273], [6.81, 7.706, 20.135], [0.211, 9.494, 19.67], [8.154, 7.751, 18.555], [1.122, 2.068, 18.068], [2.855, 2.437, 21.986], [2.859, 5.935, 21.984], [5.484, 2.262, 19.673], [5.628, 0.687, 23.746], [1.744, 0.685, 22.269], [2.917, 7.642, 18.436], [3.748, 2.708, 18.872], [8.107, 9.436, 21.991], [1.747, 7.686, 22.27], [4.273, 0.563, 20.034], [8.438, 7.683, 23.798], [0.379, 7.687, 23.743], [6.994, 4.186, 22.27], [9.432, 4.422, 19.587], [8.014, 0.576, 18.154], [10.396, 2.516, 19.638], [7.651, 5.299, 13.352], [4.405, 2.076, 11.588], [7.686, 2.065, 14.568], [5.519, 8.639, 15.926], [6.792, 9.27, 18.038], [6.241, 4.438, 9.861], [5.716, 6.295, 15.024], [2.096, 3.759, 15.778], [4.322, 7.675, 19.912], [4.738, 7.758, 12.091], [4.015, 4.752, 14.73], [10.402, 6.658, 15.589], [2.38, 4.136, 18.003], [1.581, 9.569, 18.128], [8.286, 9.66, 11.071], [0.926, 5.877, 12.249], [0.395, 0.282, 16.206], [1.206, 8.746, 15.224], [6.327, 4.106, 20.019], [4.124, 9.411, 18.092]]}, "structure_after_r2SCAN": {"cell_angstrom": [10.5, 10.5, 29.0], "elements": "Si O Si O O Si Si O Si O O O O Si O Si O O O O Si O Si O O Si Si Si O O O O Si O O Si O O O Si O O O Si O Si O O O O O O O Si Si O O O O O O O Si Si Si O Si O O Si O O O Hf O O O Hf Hf O Hf O O O O O O O O O O Hf O O O Hf O O O Hf O O O O O Hf O O O Hf O Hf O Hf Hf O Hf O O O O O Hf Hf O Hf Hf O O O Hf O Hf Hf O O Hf O O O Hf O Hf Hf O O Nd Nd O O O O O Nd Nd Nd Dy O O Dy Nd O O O", "tags": "00001100011011111111101000011110101011010100110101001100111000000000110012211121221212212221111111212211222122122122121112221111221221122122211111111111111111111111", "positions_angstrom": [[4.75, 7.036, 8.548], [2.42, 5.132, 5.802], [0.911, 1.338, 6.067], [9.968, 1.146, 5.298], [9.86, 0.563, 9.729], [7.254, 5.571, 9.247], [4.015, 5.354, 6.18], [6.361, 6.863, 8.758], [9.177, 10.267, 5.731], [10.056, 8.224, 9.535], [3.177, 10.1, 11.393], [8.077, 5.046, 7.9], [7.911, 3.87, 15.474], [4.376, 0.586, 10.922], [5.436, 2.42, 15.129], [2.78, 7.387, 14.579], [2.958, 4.486, 10.182], [2.358, 5.948, 13.931], [4.489, 0.828, 9.308], [1.989, 8.853, 9.452], [1.596, 4.679, 9.307], [4.184, 5.686, 7.788], [1.963, 9.024, 11.08], [8.884, 2.545, 8.012], [4.571, 6.675, 5.391], [6.017, 2.934, 6.154], [1.333, 4.062, 6.395], [7.238, 0.306, 11.101], [2.198, 7.638, 11.842], [10.652, 1.606, 14.479], [9.709, 6.674, 12.642], [9.097, 10.41, 7.371], [8.156, 6.378, 12.232], [2.568, 8.235, 5.411], [8.321, 6.568, 15.538], [8.727, 3.839, 7.039], [0.502, 9.64, 11.511], [7.029, 1.106, 9.678], [7.56, 3.459, 5.95], [0.739, 3.061, 14.845], [10.188, 4.301, 6.402], [8.851, -0.032, 15.779], [1.618, 2.688, 5.561], [0.97, 7.788, 8.763], [1.408, 6.277, 8.955], [9.79, 9.58, 10.413], [4.386, 8.223, 7.487], [7.036, 7.472, 12.658], [6.209, 0.022, 7.406], [5.704, 10.167, 11.364], [0.701, 8.116, 7.229], [10.209, 9.089, 5.21], [0.447, 4.385, 10.363], [7.476, 5.332, 14.829], [6.171, 10.5, 5.776], [0.667, 1.459, 7.666], [8.068, 5.996, 10.619], [6.121, -0.105, 14.91], [4.117, 7.198, 9.97], [5.818, 1.536, 5.315], [7.659, 10.104, 5.201], [1.819, 3.884, 7.917], [4.148, 8.184, 5.865], [5.887, 1.155, 8.516], [1.2, 8.951, 5.925], [4.926, 4.071, 5.762], [9.696, 1.158, 8.257], [5.078, 9.391, 5.275], [0.372, 4.241, 13.78], [5.301, 0.964, 15.828], [1.77, 10.483, 5.936], [5.759, 2.565, 7.725], [1.847, 6.972, 19.616], [4.606, 1.681, 22.873], [0.606, 8.685, 21.285], [4.264, 4.925, 17.906], [10.522, 3.574, 16.257], [5.707, 8.666, 19.174], [7.272, 6.931, 21.771], [3.587, 6.849, 15.925], [4.609, 5.18, 22.872], [3.463, -0.068, 23.295], [9.748, -0.092, 19.234], [5.905, 6.93, 23.243], [1.721, 5.493, 17.49], [0.608, 5.183, 21.285], [5.857, 8.684, 21.287], [8.935, 1.79, 17.803], [0.653, 3.431, 23.24], [8.382, 1.681, 21.482], [8.385, 5.182, 21.48], [4.678, 3.934, 10.833], [9.671, 8.643, 17.47], [3.968, 8.27, 13.932], [4.726, 5.078, 12.373], [5.808, 5.226, 19.136], [3.797, 0.472, 16.193], [1.759, -0.048, 19.692], [8.713, 3.432, 23.293], [0.491, 5.3, 19.156], [5.854, 1.683, 21.286], [3.464, 6.932, 23.294], [7.646, 1.27, 12.289], [9.781, 7.016, 19.477], [0.603, 1.68, 21.282], [9.858, 1.68, 22.87], [3.462, 3.432, 23.298], [6.305, 0.979, 17.231], [5.904, 3.43, 23.242], [9.861, 8.68, 22.873], [7.076, -0.1, 19.551], [9.857, 5.18, 22.87], [0.656, -0.068, 23.242], [8.747, 3.756, 17.382], [2.021, 3.432, 21.769], [3.134, 8.682, 21.483], [3.146, -0.034, 18.092], [5.857, 5.181, 21.285], [9.748, 5.566, 17.473], [7.268, 5.232, 17.772], [1.688, 3.444, 19.518], [8.715, -0.067, 23.297], [4.608, 8.682, 22.872], [7.271, -0.068, 21.772], [7.087, 6.983, 19.612], [0.469, 8.733, 19.164], [8.405, 7.006, 17.966], [1.375, 1.27, 17.533], [3.132, 1.682, 21.484], [3.135, 5.18, 21.483], [5.729, 1.53, 19.179], [5.904, -0.067, 23.244], [2.021, -0.069, 21.768], [3.185, 6.895, 17.95], [3.986, 1.972, 18.424], [8.383, 8.682, 21.489], [2.023, 6.932, 21.769], [4.54, -0.19, 19.54], [8.714, 6.929, 23.297], [0.655, 6.933, 23.241], [7.27, 3.432, 21.769], [9.727, 3.651, 19.216], [8.301, -0.167, 17.709], [10.696, 1.732, 19.159], [7.792, 5.09, 13.245], [4.417, 2.066, 11.572], [7.941, 1.607, 14.411], [5.742, 8.152, 15.51], [7.045, 8.573, 17.53], [6.228, 4.419, 9.768], [5.942, 5.759, 15.09], [2.336, 3.17, 15.236], [4.596, 6.943, 19.409], [4.92, 7.741, 11.899], [4.232, 4.383, 14.468], [10.641, 6.01, 15.308], [2.626, 3.365, 17.485], [1.871, 8.81, 17.669], [8.265, 9.547, 10.969], [0.991, 5.68, 12.022], [0.602, -0.316, 15.733], [1.363, 8.098, 14.95], [6.608, 3.352, 19.543], [4.419, 8.689, 17.575]]}, "notes_on_the_results": {"known_limit": "Where our DFT code holds a lanthanide's 4f shell in the core, it uses pslibrary's PAW files with an added f projector. That projector was set by agreement with VASP, so a repeat in VASP isn't wholly independent. "}, "run_times": ["melt and quench of 2 cells with the learned potential PET-MAD, 64 runs (164 atoms): 2,217 to 6,336 s each on 4 vCPUs (AMD EPYC, Intel Xeon).", "r²SCAN relaxation in our DFT code, 128 runs (164 atoms): 153 to 1,060 s each on 16 vCPUs (AMD EPYC, Intel Xeon).", "HSE06 single point in our DFT code, 4 runs (164 atoms): 430 to 1,171 s each on 16 vCPUs (AMD EPYC, Intel Xeon)."]}